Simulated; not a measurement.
{"formula": "Rb4KZn3F12", "space_group": "Im-3m", "property": "band gap", "method": {"name": "HSE06, without phonons or spin–orbit coupling", "program": "dft", "known_error": "In our tests HSE06 and r²SCAN disagreed on which magnets are half-metals, as on Co₂MnSi and Co₂FeSi, and we have no test of one spin's gap against measurement."}, "notes": ["HSE06 exaggerates a metal's splitting of the spins, and can make a half-metal of one that really has no such gap, or no moments.", "The calculation keeps the crystal's symmetry, so it could miss a gap that needs orbitals or charges to order, or atoms to pair.", "The remaining notes are on the crystal's structure and ground state.", "Without a U, r²SCAN can turn an insulating oxide or halide with moments into a metal.", "r²SCAN can give a metal moments that are too large, or that the real one lacks, and can choose the wrong order."], "caution": "The crystal's structure or ground state is in some doubt; see the notes after the results.", "structure": {"cell": {"a": 8.512}, "sites": [["Rb", "8c", 0.25, 0.25, 0.25], ["K", "2a", 0, 0, 0], ["Zn", "6b", 0, 0.5, 0.5], ["F", "12d", 0.25, 0, 0.5], ["F", "12e", 0.283, 0, 0]], "relaxed_in": "r²SCAN", "starting_structure": "a calculated one from the Alexandria database"}, "values": {"band_gap_eV": 0.0, "gap_of_one_spin_eV": 7.66, "sizes_of_the_largest_moments_within_atomic_spheres_μB": {"Zn": 0.11}}, "ground_state": {"method": "r²SCAN", "program": "dft", "energy_above_hull_meV_per_atom": 4, "band_gap_eV": 0.0, "magnetic_order": "ferromagnetic", "kind_of_order_is_decided_in_this_method": false}, "notes_on_the_results": {"notes": ["It is a half-metal in HSE06: the majority spin has a gap of 7.66 eV, with the Fermi level about 0.8 eV above the gap's lower edge.", "In r²SCAN it is a half-metal too.", "The remaining notes are on the crystal's structure and ground state.", "The ground state's Fermi level lies about 0.2 eV below a gap of about 5.7 eV, with 1 hole between them for every 20 atoms. A functional without exact exchange, or a high symmetry, can spread out a carrier that the real crystal traps."]}, "run_times": {"this_property": ["HSE06 single point with band energies (20 atoms, 4×4×4 k-mesh, bands at 4 k-points, spin-polarised): 38 s on 16 vCPUs (AMD EPYC)."]}}